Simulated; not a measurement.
{"formula": "W5Si3", "space_group": "I4/mcm", "property": "dilute substitutional solute", "of": {"solute": "B", "on_the_site_of": "Si"}, "method": {"name": "r²SCAN supercell, relaxed in a fixed cell and corrected for its strain", "program": "dft", "known_error": "In pure non-magnetic metals, plain r²SCAN missed 22 measured heats of solution by 0.13 eV on average and up to 0.5, 32 changes of volume by 0.6 Å³ and up to 3.8, with transition metals' the worst, and 18 bindings with a vacancy by 0.07 eV and up to 0.2, and all three heats at saturation were 0.3 to 0.7 eV too high; no compound was checked."}, "notes": ["One atom of B took the place of one of Si in a supercell of 48 atoms that repeats every 9.6 Å, and the atoms were relaxed in the fixed cell. Each of two unlike sites was calculated.", "No site between the atoms was calculated, and B usually prefers one in a metal. Each relaxation kept its starting symmetry, so a lower form with less would have been missed. Zero-point motion and the entropy of vibrations are left out.", "An element's sites are numbered in the order in which the structure lists them.", "The values leave out spin–orbit coupling."], "values": {"replaces": "Si", "site": ["Si", "4a", 0, 0, 0.25], "heat_of_solution_from_its_element_eV": -0.22, "chemical_potential_of_the_replaced_atom_for_that_heat_from_its_element_eV": -0.47, "heat_of_solution_at_saturation_eV": 0.63, "change_of_volume_Å3_per_solute_atom": -6.1}, "structure": {"cell": {"a": 9.618, "c": 4.941}, "sites": [["W", "4b", 0, 0.5, 0.25], ["W", "16k", 0.0755, 0.2236, 0], ["Si", "4a", 0, 0, 0.25], ["Si", "8h", 0.1678, 0.6678, 0]], "relaxed_in": "r²SCAN", "starting_structure": "a calculated one from the Materials Project"}, "ground_state": {"method": "r²SCAN", "program": "dft", "energy_above_hull_meV_per_atom": 20, "magnetic_order": "none"}, "notes_on_the_results": {"notes": ["Its heat of solution on Si1 is −0.22 eV, counted from α-rhombohedral B (space group R-3m), so dissolving it gives off heat. That is for the growth of the host that favours the solute most, with a chemical potential, counted from the element at 0 K, of −0.47 eV for Si, in equilibrium with solid W₂Si from OQMD. It would be 0.20 eV on Si2. At saturation the heat on Si1 is 0.63 eV, with chemical potentials, counted from the elements at 0 K, of −0.85 eV for B and −0.47 eV for Si, in equilibrium with solid W₅SiB₂ (structure by analogy). That heat depends on how stable solid W₅SiB₂ really is, for which only a predicted structure was used. The higher that is, the less dissolves there. The other elements' sites weren't calculated, and may be cheaper. The host lies 20 meV per atom above its competing phases, which set the chemical potentials. Its own atoms' are on average that much higher, and one element's may be several times that, which would shift the heats.", "Relaxing moves the nearest atoms: 2 Si by 0.03 Å inwards on average; 8 W by 0.07 Å inwards on average. By the cell's stress and the host's bulk modulus, each atom of B would shrink the crystal by 6.1 Å³, or 42% of a mean atom's volume. For the fixed cell's strain, 0.03 eV has been taken off its energy there. No moment was put on the solute."]}, "run_times": {"this_property": ["Choice of a supercell: 3 s on 16 vCPUs (AMD EPYC).", "r²SCAN single point, 7 runs: from 36 s (48 atoms, 3×3×3 k-mesh, spin-polarised) to 93 s (48 atoms, 200 k-points) on 16 vCPUs (AMD EPYC), summing to 6.5 min.", "r²SCAN relaxation in a fixed cell, 4 runs (48 atoms, 3×3×3 k-mesh): from 17 s (4 steps) to 38 s (7 steps) on 16 vCPUs (AMD EPYC), summing to 1.9 min.", "Together these used 2.2 vCPU-hours.", "Its runs, timed or not, include those on the perfect crystal, but not any shared ones behind its elements' energies and its competing phases."]}}